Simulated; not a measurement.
{"formula": "Sr2YHfO6", "space_group": "P2_1/c", "property": "plasma frequency and Fermi velocity", "method": {"name": "r²SCAN", "program": "The DFT code and BoltzTraP2 26.3.1", "known_error": "In our tests on 28 metals, its plasma frequencies missed the measured ones by 13% in the median and were mostly too high, most of all in the magnets Fe and FeSn, at 1.7 and 2.6 times the measured."}, "notes": ["BoltzTraP2 interpolated the bands from 10928 irreducible k-points. The sums over the Fermi surface are at 300 K, without spin–orbit coupling. The plasma frequency is Drude's, unscreened. All electrons are taken to have one mean free path λ, which isn't calculated. Correlations that make electrons heavier are left out.", "These are the figures of the magnetic order that is given, and can change much with that order.", "The remaining notes are on the crystal's structure and ground state.", "r²SCAN can give a metal moments that are too large, or that the real one lacks, and can choose the wrong order."], "caution": "The crystal's structure or ground state is in some doubt; see the notes after the results.", "structure": {"cell": {"a": 5.863, "b": 5.995, "c": 10.202, "beta": 125.06}, "sites": [["Sr", "4e", 0.2617, 0.0432, 0.7484], ["Y", "2a", 0, 0, 0], ["Hf", "2d", 0.5, 0, 0.5], ["O", "4e", 0.1678, 0.0326, 0.2603], ["O", "4e", 0.2645, 0.7009, 0.0467], ["O", "4e", 0.3539, 0.2207, 0.052]], "relaxed_in": "r²SCAN", "starting_structure": "a calculated one from the Alexandria database"}, "values": {"plasma_frequency_eV": 0.89, "rms_fermi_velocity_1e5_m_per_s": 0.8, "resistivity_times_mean_free_path_1e-16_ohm_m2": 53.8, "lowest_plasma_frequency_eV": 0.87, "highest_plasma_frequency_eV": 0.92, "resistivity_times_mean_free_path_along_best_axis_1e-16_ohm_m2": 50.5, "resistivity_times_mean_free_path_along_worst_axis_1e-16_ohm_m2": 58.3, "spin_polarisation_of_current_percent": -100}, "ground_state": {"method": "r²SCAN", "program": "dft", "energy_above_hull_meV_per_atom": 107, "magnetic_order": "ferromagnetic"}, "notes_on_the_results": {"notes": ["The plasma frequency is 0.92 eV at 7° from a, 0.89 along b and 0.87 at 7° from the normal to the ab plane, with a root mean square of 0.89.", "The resistivity times λ is 50.5 × 10⁻¹⁶ Ω m² at 6° from a, 53.1 along b and 58.3 at 6° from the normal to the ab plane, with a harmonic mean of 53.8.", "The mean plasma frequency is 0.01 eV for the majority spin and 0.89 eV for the minority spin, which add in squares. In these sums the two spins have 0.00 and 0.70 states per eV and atom. With one relaxation time, the current's spin polarisation is 100%, in favour of the minority spin.", "The remaining notes are on the crystal's structure and ground state.", "The crystal's carriers and moments are those of holes in its anions' p bands. A functional without exact exchange spreads such holes too far, and so can a hybrid on the same symmetric structure. A real crystal would probably trap them, on single anions or in bonds between two, and not be a magnetic metal."]}, "run_times": {"this_property": ["r²SCAN single point with band energies, 39 runs (20 atoms, 294 k-points, spin-polarised): from 43 s (bands at 200 k-points) to 99 s (bands at 320 k-points) on 16 vCPUs (AMD EPYC), summing to 46 min.", "BoltzTraP2, band interpolation and Boltzmann transport, 4 runs (20 atoms): from 4 s (19 bands, 78 irreducible k-points) to 11 s (20 bands, 1,416 irreducible k-points) on 4 vCPUs, summing to 25 s.", "BoltzTraP2, band interpolation and Boltzmann transport, 2 runs (20 atoms, 20 bands): 55 s (4,054 irreducible k-points) and 7.0 min (10,928 irreducible k-points) on 32 vCPUs (AMD EPYC).", "Together these used 17 vCPU-hours."]}}